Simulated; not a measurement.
{"formula": "Nb2CP", "space_group": "P6_3/mmc", "property": "orbital make-up of the electronic states", "method": {"name": "r²SCAN, with Löwdin's projections of the states", "program": "our DFT code", "known_error": "In our tests on 61 crystals, our DFT code and VASP agreed within 0.05 eV on a centre and 1 point on a share nine times in ten, but another choice of orbitals often changes a share by 10 to 60% of itself, and typically moves a centre by 0.1 eV, or by 0.3 for an early metal's d and 0.7 for a metal's p."}, "notes": ["Our DFT code projects the states on free atoms' orbitals, made orthogonal by Löwdin's method, and our own script averages over energy, so counts and shares are approximate.", "A shell's centre is the mean energy of the middle 80% of its filled states, over all its element's atoms, and its marks are the means around their 10% and 90% points. Its count includes its share of the bonds, so a formally empty shell has one too.", "Energies are from the Fermi level, and states are counted down to −17 eV. A shell may have gaps between its marks, so its centre is a mean and needn't be a level. Weight in a distant band can pull a mark far out, and the centre too.", "Densities of states are of both spins, and are converged to about 5%, except beside narrow peaks and in dips. Those at the Fermi level are averaged over about 0.1 eV, so beside a steep edge they take in its tail.", "The rest of the states lies in shells that aren't named, such as most elements' outer s, or in no orbital, as between the atoms. Most metals' empty p shells aren't projected on, so their neighbours' counts and shares take in part of that weight."], "values": {"filled_shells": {"Nb 4d": {"electrons_per_atom": 4.1, "centre_eV": -3.95, "lower_mark_eV": null, "upper_mark_eV": -1.0}, "C 2p": {"electrons_per_atom": 3.2, "centre_eV": -4.78, "lower_mark_eV": -6.4, "upper_mark_eV": -3.1}, "P 3p": {"electrons_per_atom": 3.6, "centre_eV": -4.29, "lower_mark_eV": -6.5, "upper_mark_eV": -2.0}}, "states_at_the_fermi_level_per_eV_per_atom": 0.33, "mean_states_per_eV_per_atom_in_ranges_from_the_fermi_level": {"−1.5 to 0 eV": 0.25, "−0.3 to 0 eV": 0.33, "0 to 0.3 eV": 0.32, "0 to 1.5 eV": 0.53}, "shares_at_the_fermi_level_percent": {"Nb 4d": 79, "P 3p": 9, "C 2p": 7, "the rest": 5}, "states_at_the_fermi_level_per_eV_per_atom_of_its_element": {"Nb 4d": 0.52, "C 2p": 0.089, "P 3p": 0.12}}, "structure": {"cell": {"a": 3.306, "c": 11.542}, "sites": [["Nb", "4f", "1/3", "2/3", 0.5997], ["C", "2a", 0, 0, 0], ["P", "2c", "1/3", "2/3", 0.25]], "relaxed_in": "r²SCAN", "starting_structure": "a calculated one from the Materials Project"}, "ground_state": {"method": "r²SCAN", "program": "our DFT code", "energy_above_hull_meV_per_atom": 11, "magnetic_order": "none"}, "notes_on_the_results": {"notes": ["Part of Nb 4d lies far down, among the s bands, which pull its lower mark down to −9.3 eV, so that isn't given as a value.", "Within 1.5 eV of the Fermi level the density of states, per eV and atom and averaged over about 0.1 eV, is highest (0.79) at +1.35 eV. Within 1.5 eV of the Fermi level it is lowest (0.16) at −1.10 eV."]}, "run_times": {"this_property": ["Our DFT code, r²SCAN single point with density of states (8 atoms, 432 k-points, 3,174-point k-mesh for the density of states): 13 s on 4 vCPUs (AMD EPYC)."]}}